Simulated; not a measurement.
{"formula": "Ba8Bi4O17", "space_group": "P1", "property": "surface energy and band edges", "of": {"face": "(0 0 1)", "terminations": ["O, with Ba2O at 0.55 Å beneath it as cut", "O, with Bi at 0.71 Å beneath it as cut"]}, "method": {"name": "r²SCAN on a slab, with HSE06 for the band edges that are marked so", "program": "dft", "known_error": "We haven't tested such a face's values against measurement."}, "notes": ["The surface stress is rough: in our test on one face of a metal, it went from 0.8 to 1.9 N/m with the mesh and the thickness.", "The cut breaks 7.6 Ba–O (2.61 to 2.80 Å) and 2.5 Bi–O (2.05 Å) bonds per nm², for the two new faces together.", "The slab's two sides differ, so its energy and stress are their means, and any pair of numbers is in the order of the terminations.", "The slab is bare and stoichiometric. A learned potential (PET-OMat) chose its cut and starting positions, from which r²SCAN relaxed it, with its middle held. A reconstruction may have been missed.", "The remaining notes are on the crystal's structure and ground state.", "The gap in r²SCAN is typically 20 to 30% too narrow, by our tests."], "caution": "Some of these results are doubtful; see the notes after them.", "structure": {"cell": {"a": 6.281, "b": 6.312, "c": 14.055, "alpha": 102.6, "beta": 102.38, "gamma": 90.25}, "sites": [["Ba", "1a", 0, 0, 0], ["Ba", "1a", 0.0845, 0.6147, 0.1698], ["Ba", "1a", 0.1819, 0.2287, 0.321], ["Ba", "1a", 0.3598, 0.3812, 0.6905], ["Ba", "1a", 0.5073, 0.495, 0.0008], ["Ba", "1a", 0.6472, 0.7251, 0.3207], ["Ba", "1a", 0.7621, 0.3086, 0.4933], ["Ba", "1a", 0.8612, 0.9127, 0.6879], ["Bi", "1a", 0.2684, 0.805, 0.5044], ["Bi", "1a", 0.428, 0.9435, 0.8431], ["Bi", "1a", 0.5946, 0.1034, 0.1624], ["Bi", "1a", 0.9259, 0.4489, 0.8368], ["O", "1a", -0.0025, 0.5995, 0.4333], ["O", "1a", 0.0754, 0.0514, 0.5573], ["O", "1a", 0.0698, 0.5409, 0.987], ["O", "1a", 0.13, 0.6917, 0.8062], ["O", "1a", 0.1727, 0.2149, 0.8156], ["O", "1a", 0.3296, 0.9337, 0.1832], ["O", "1a", 0.4195, 0.3858, 0.1864], ["O", "1a", 0.4231, 0.7881, 0.6467], ["O", "1a", 0.4311, 0.0451, -0.0017], ["O", "1a", 0.4246, 0.0112, 0.4426], ["O", "1a", 0.4478, 0.5578, 0.4385], ["O", "1a", 0.6736, 0.6756, 0.8588], ["O", "1a", 0.7157, 0.1924, 0.8548], ["O", "1a", 0.7522, 0.8179, 0.1253], ["O", "1a", 0.7617, 0.1308, 0.3125], ["O", "1a", 0.783, 0.3551, 0.6841], ["O", "1a", 0.8417, 0.2823, 0.1337]], "relaxed_in": "r²SCAN", "starting_structure": "a calculated one from the Alexandria database", "slab": {"atoms": 58, "thickness_A": 26.8, "surface_cell": {"a": 6.28, "b": 6.31, "gamma": 90.2}}}, "values": {"mean_surface_energy_J_per_m2": 0.61, "ionisation_energy_eV": null, "electron_affinity_eV": null, "mean_tensile_surface_stress_averaged_over_directions_N_per_m": 0.3, "outer_atoms_move_out_from_slab_middle_A": [{"O": -0.44}, {"O": -0.28}]}, "ground_state": {"method": "r²SCAN", "program": "dft", "energy_above_hull_meV_per_atom": 12, "magnetic_order": "none"}, "notes_on_the_results": {"notes": ["Once relaxed, the slab seems to have an electric field inside, which tilts its levels from one face to the other. So its levels are unreliable, and aren't given as values.", "Relaxing moves O atoms by up to 1.2 Å, so the values are of a face that has rearranged, and may no longer end as it was cut.", "The slab has no gap, because its faces have states of their own or charge passes between them. Moments or a larger reconstruction could open a gap and lower the energy.", "The values leave out spin–orbit coupling, which takes the crystal's gap from 1.18 to 1.12 eV, and can move both band edges."]}, "run_times": {"this_property": ["The learned potential PET-OMat, first guess at the structure, which DFT may not use (29 atoms): 14 s on 4 vCPUs (AMD EPYC).", "The learned potential PET-OMat, screening and relaxations of candidate slabs, 4 runs (at most 128 atoms): from 4.9 min (1 face) to 19 min (16 faces) on 16 vCPUs, summing to 38 min.", "r²SCAN single point, 31 runs: from 14 s (29 atoms, 32 k-points) to 17 min (174 atoms, 20 k-points, cell with vacuum) on 16 vCPUs (AMD EPYC), summing to 1.8 h.", "r²SCAN relaxation in a fixed cell, 5 runs (cell with vacuum): from 29 s (29 atoms, 9 k-points, 6 steps) to 4.0 min (58 atoms, 36 k-points, 10 steps) on 16 vCPUs (AMD EPYC), summing to 9.4 min.", "HSE06 single point with band energies (29 atoms, 24 k-points, bands at 4 k-points): 79 s on 32 vCPUs (AMD EPYC).", "r²SCAN single point with band energies, 3 runs: from 10 s (29 atoms, 18 k-points, bands at 1 k-point) to 2.7 min (87 atoms, 10 k-points, bands at 17 k-points, cell with vacuum) on 16 vCPUs (AMD EPYC), summing to 3.2 min.", "HSE06 single point, 2 runs (cell with vacuum): 2.1 min (29 atoms, 16 k-points) and 2.8 min (58 atoms, 6 k-points) on 16 vCPUs (AMD EPYC).", "Together these used 44 vCPU-hours.", "These runs were for 6 cuts of its faces together."]}}